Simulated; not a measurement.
{"formula": "SiSe2", "space_group": "I4/mcm", "property": "dielectric response", "method": {"name": "r²SCAN perturbation theory for the field, and r²SCAN+rVV10 finite displacements for the vibrations, at 0 K", "program": "dft", "known_error": "In our tests against measurements, in r²SCAN, electronic permittivities of main-group and closed-shell compounds were typically 4% too high (65 crystals), and static ones under 20 were 4% off (85, mostly measured at room temperature)."}, "notes": ["The indices and the reflectance, at normal incidence, hold well below the gap and above the vibrations, and the polarisability is by Clausius and Mossotti's relation. A single permittivity is a mean over directions, and the single index and the reflectance follow from the mean electronic permittivity. The principal indices are listed lowest first, and the birefringence is their spread.", "Tensors have x along a and y in the plane of a and b, and a Born tensor is that of the atom at its site's listed position, with a row for each direction of the field.", "The listed frequencies are harmonic, at Γ and transverse, with each degenerate set given once. Stability away from Γ wasn't calculated.", "The remaining notes are on the crystal's structure and ground state.", "The gap in r²SCAN+rVV10 is typically 20 to 30% too narrow, by our tests."], "caution": "Some of these results are doubtful; see the notes after them.", "structure": {"cell": {"a": 7.822, "c": 5.91}, "sites": [["Si", "4b", 0, 0.5, 0.25], ["Se", "8h", 0.1573, 0.6573, 0]], "relaxed_in": "r²SCAN+rVV10", "starting_structure": "a calculated one from the Materials Project"}, "values": {"static_permittivity": 5.77, "electronic_permittivity": 4.55, "ionic_permittivity": 1.22, "refractive_index": 2.13, "principal_refractive_indices": [1.958, 1.958, 2.444], "birefringence": 0.486, "reflectance_below_the_gap": 0.131, "electronic_polarisability_Å3_per_formula_unit": 11.7, "static_permittivity_tensor": [[4.16, 0, 0], [0, 4.16, 0], [0, 0, 8.98]], "electronic_permittivity_tensor": [[3.83, 0, 0], [0, 3.83, 0], [0, 0, 5.97]], "born_charges_e": [{"site": "Si", "mean": 2.42, "tensor": [[1.44, 0, 0], [0, 1.44, 0], [0, 0, 4.38]]}, {"site": "Se", "mean": -1.21, "tensor": [[-0.72, -0.28, 0], [-0.28, -0.72, 0], [0, 0, -2.19]]}], "infrared_active_frequencies_cm-1": [103, 382, 455], "permittivity_that_each_adds": [0.07, 1.0, 0.15], "other_optical_frequencies_cm-1": [18, 60, 122, 206, 208, 248, 345, 503], "highest_polar_longitudinal_frequency_cm-1": 468}, "measured": ["Measured on SiSe2 (bulk chain structure of edge-sharing tetrahedra, Ibam): highest zone-centre phonon 515 cm⁻¹ (Raman)."], "ground_state": {"method": "r²SCAN+rVV10", "program": "dft", "energy_above_hull_meV_per_atom": 30, "magnetic_order": "none"}, "notes_on_the_results": {"notes": ["Of the 1.22 that the ions add to the mean permittivity, 1.00 comes from the vibration at 382 cm⁻¹ (kinetic energy 85% Si and 15% Se) and 0.15 from that at 455 cm⁻¹ (78% Si and 22% Se). The polar vibrations' mean frequency, weighted by what each adds and taken over inverse squares, is 295 cm⁻¹.", "The lowest optical vibration's kinetic energy is 100% Se, and the highest one's 90% Si and 10% Se.", "The lowest frequency is too near zero to tell whether the crystal would distort, since for such a vibration a real one under 20 cm⁻¹ can't be told from an imaginary one.", "The structure's symmetry forbids piezoelectricity.", "The remaining notes are on the crystal's structure and ground state.", "The crystal lies 30 meV per atom above another structure of this formula, one built by analogy with a form of SiS₂, in space group P2_1/c, whose strongest bonds, judged by their lengths, form layers."]}, "run_times": {"this_property": ["r²SCAN+rVV10 finite-difference Γ-point phonons with their ground state (6 atoms, 96 k-points): 20 s on 16 vCPUs (AMD EPYC).", "r²SCAN DFPT permittivity and Born charges with their ground state (6 atoms, 96 k-points, further k-points of its own for the field's response): 28 s on 4 vCPUs (AMD EPYC).", "Together these used 7.2 vCPU-minutes."]}}